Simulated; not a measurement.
{"formula": "AgMgBr3", "space_group": "P-31m", "property": "spin–orbit splittings at the band edges", "method": {"name": "r²SCAN with spin–orbit coupling", "program": "dft", "known_error": "In our tests on 11 semiconductors with no atom heavier than tellurium, r²SCAN's split-off energies were typically 5% under the measured ones (in Carrier and Wei, arXiv:cond-mat/0403409), while its gaps are usually too narrow, and its spin splittings have had only one test against measurement (Sakano et al., arXiv:1205.3005)."}, "notes": ["The bands, and so the gap, were made self-consistent with spin–orbit coupling, with no atom moved.", "The crystal has an inversion, which with time reversal keeps every level twofold, so no band's spins are split.", "The remaining notes are on the crystal's structure and ground state.", "r²SCAN+rVV10 puts Cu's and Ag's filled d levels too high, so such a compound's gap is typically 1 to 2 eV too narrow, and can close."], "caution": "The crystal's structure or ground state is in some doubt; see the notes after the results.", "values": {"r²SCAN_gap_without_the_coupling_eV": 3.31, "r²SCAN_gap_with_the_coupling_eV": 3.25, "valence_top_at": "A", "conduction_bottom_at": "Γ", "valence_spin_splitting_meV": 0, "valence_spin_splitting_coefficient_α_eV_Å": 0, "conduction_spin_splitting_meV": 0, "conduction_spin_splitting_coefficient_α_eV_Å": 0}, "structure": {"cell": {"a": 6.96, "c": 6.282}, "sites": [["Ag", "2e", 0, 0, 0.2399], ["Mg", "2c", "1/3", "2/3", 0], ["Br", "6k", 0.3727, 0, 0.2449]], "relaxed_in": "r²SCAN+rVV10", "starting_structure": "a calculated one from the Alexandria database"}, "ground_state": {"method": "r²SCAN+rVV10", "program": "dft", "energy_above_hull_meV_per_atom": 41, "magnetic_order": "none"}, "notes_on_the_results": {"notes": ["Without the coupling, neither edge is a threefold level that lies clear of the other bands, so no split-off energy is given.", "The remaining notes are on the crystal's structure and ground state.", "The crystal's strongest bonds, judged by their lengths, formed layers before its relaxation, and now form a three-dimensional network."]}, "run_times": {"this_property": ["r²SCAN single point, 2 runs (10 atoms): 10 s (4×4×4 k-mesh) and 16 s (150 k-points) on 4 vCPUs (Intel Xeon).", "r²SCAN single point with band energies, 2 runs (10 atoms, 4×4×4 k-mesh): 14 s (bands at 12 k-points) and 23 s (bands at 48 k-points) on 4 vCPUs (Intel Xeon).", "r²SCAN+SOC single point with band energies (10 atoms, 4×4×4 k-mesh, with a search for the band edges over many further k-points): 11 s on 16 vCPUs (Intel Xeon).", "Together these used 7.1 vCPU-minutes."]}}